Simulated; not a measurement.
{"formula": "Ba2PtAg2", "space_group": "C2/m", "property": "plasma frequency and Fermi velocity", "method": {"name": "r²SCAN", "program": "The DFT code and BoltzTraP2 26.3.1", "known_error": "In our tests on 28 metals, its plasma frequencies missed the measured ones by 13% in the median and were mostly too high, most of all in the magnets Fe and FeSn, at 1.7 and 2.6 times the measured."}, "notes": ["BoltzTraP2 interpolated the bands from 614 irreducible k-points. The sums over the Fermi surface are at 300 K, without spin–orbit coupling. The plasma frequency is Drude's, unscreened. All electrons are taken to have one mean free path λ, which isn't calculated. Correlations that make electrons heavier are left out."], "structure": {"cell": {"a": 12.037, "b": 4.581, "c": 12.631, "beta": 117.69}, "sites": [["Ba", "4i", 0.0857, 0, 0.3801], ["Ba", "4i", 0.299, 0, 0.8656], ["Pt", "4i", 0.4275, 0, 0.1893], ["Ag", "4i", 0.0392, 0, 0.9145], ["Ag", "4i", 0.3801, 0, 0.384]], "relaxed_in": "r²SCAN", "starting_structure": "a calculated one from the Alexandria database"}, "values": {"plasma_frequency_eV": 2.79, "rms_fermi_velocity_1e5_m_per_s": 4.57, "resistivity_times_mean_free_path_1e-16_ohm_m2": 30.6, "lowest_plasma_frequency_eV": 2.44, "highest_plasma_frequency_eV": 3.3, "resistivity_times_mean_free_path_along_best_axis_1e-16_ohm_m2": 22.0, "resistivity_times_mean_free_path_along_worst_axis_1e-16_ohm_m2": 39.5}, "ground_state": {"method": "r²SCAN", "program": "dft", "energy_above_hull_meV_per_atom": 62, "magnetic_order": "none"}, "notes_on_the_results": {"notes": ["The plasma frequency is 3.30 eV at 7° from c, 2.56 along b and 2.44 at 7° from the normal to the bc plane, with a root mean square of 2.79. On their own k-mesh, these sums have 0.44 states per eV and atom at the Fermi level.", "The resistivity times λ is 22.0 × 10⁻¹⁶ Ω m² at 10° from c, 36.8 along b and 39.5 at 10° from the normal to the bc plane, with a harmonic mean of 30.6."]}, "run_times": {"this_property": ["r²SCAN single point with band energies, 5 runs (10 atoms, 180 k-points): from 16 s (bands at 82 k-points) to 39 s (bands at 614 k-points) on 16 vCPUs (AMD EPYC), summing to 2.4 min.", "BoltzTraP2, band interpolation and Boltzmann transport, 3 runs (10 atoms, 5 bands): from 3 s (82 irreducible k-points) to 3 s (614 irreducible k-points) on 4 vCPUs (AMD EPYC), summing to 9 s.", "Together these used 38 vCPU-minutes."]}}